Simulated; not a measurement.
{"formula": "ZnSiO3", "space_group": "C2/c", "property": "effective masses", "method": {"name": "r²SCAN without spin–orbit coupling or phonons, as the bare bands' conductivity masses, averaged over each edge's carriers at 300 K", "program": "The DFT code and BoltzTraP2 26.3.1"}, "notes": ["A carrier's mass is the harmonic mean over directions.", "The distance to the next band is the least at one k-point, among the states within 0.1 eV of the edge.", "Coordinates of k are in the reciprocal axes of the conventional cell.", "The remaining notes are on the crystal's structure and ground state.", "The measured crystal that matches it was made under high pressure, and may be only metastable at normal pressure.", "The gap in r²SCAN is typically 20 to 30% too narrow, by our tests."], "caution": "Some of these results are doubtful; see the notes after them.", "structure": {"cell": {"a": 9.8, "b": 9.205, "c": 5.294, "beta": 111.73}, "sites": [["Zn", "4e", 0, 0.109, 0.25], ["Zn", "4e", 0, 0.7661, 0.25], ["Si", "8f", 0.1976, 0.4154, 0.2334], ["O", "8f", 0.1207, 0.2606, 0.1253], ["O", "8f", 0.1231, 0.0865, 0.644], ["O", "8f", 0.1448, 0.4735, 0.4737]], "relaxed_in": "r²SCAN", "starting_structure": "a measured one from the Crystallography Open Database"}, "values": {"electron_mass_mₑ": 0.43, "electron_masses_by_direction_mₑ": {"at 17° from the normal to the ab plane": 0.38, "along b": 0.45, "at 17° from a": 0.48}, "electron_density_of_states_mass_mₑ": 0.43, "effective_density_of_conduction_states_at_300_K_per_cm3": 7e+18, "conduction_bottom_at": "Γ", "distance_to_the_next_conduction_band_eV": 2.71, "hole_mass_mₑ": 4.1, "hole_masses_by_direction_mₑ": {"at 8° from c": 3.1, "along b": 3.7, "at 8° from the normal to the bc plane": 7.4}, "hole_density_of_states_mass_mₑ": 4.5, "effective_density_of_valence_states_at_300_K_per_cm3": 2.4e+20, "valence_top_at": "zone-boundary point k = (0, 1, 0)", "distance_to_the_next_valence_band_eV": 0.0}, "ground_state": {"method": "r²SCAN", "program": "dft", "energy_above_hull_meV_per_atom": 28, "magnetic_order": "none"}, "notes_on_the_results": {"on_the_method": {"known_error": "We have no test on bands as narrow as its holes', whose masses depend strongly on the functional, and whose real carriers often hop as small polarons, while in our tests the electrons' masses of 12 semiconductors were 8% off HSE06's."}}, "run_times": {"this_property": ["r²SCAN single point with band energies, 5 runs (20 atoms, 45 k-points): from 10 s (bands at 84 k-points) to 30 s (bands at 320 k-points) on 16 vCPUs (AMD EPYC), summing to 1.9 min.", "BoltzTraP2, band interpolation and Boltzmann transport (20 atoms, 7 bands, 595 irreducible k-points): 8 s on 4 vCPUs (AMD EPYC).", "Together these used 32 vCPU-minutes."]}}